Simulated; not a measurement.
{"formula": "CaGa2Sb2O7", "space_group": "R32", "property": "electric field gradients and quadrupole couplings", "method": {"name": "r²SCAN", "program": "dft", "known_error": "In our tests on 74 crystals, 83 quadrupole couplings of various elements lay typically 10% from the measured ones, and within 25% four times in five, though small ones can be far off."}, "notes": ["The gradients are for atoms at rest. Vzz is the tensor's principal value of largest size. A coupling is the size of eQVzz/h, for the isotope's tabulated quadrupole moment Q (Stone, IAEA, INDC(NDS)-0833, 2021). A site's number counts its element's sites in the structure's order.", "Spin–orbit coupling is left out, which can move the gradients at and beside Sb. In our tests it moved some heavy elements' by next to nothing, and Bi's in Bi₂Se₃ by over half.", "The remaining notes are on the crystal's structure and ground state.", "The gap in r²SCAN is typically 20 to 30% too narrow, by our tests."], "values": {"sites": {"Ca": {"Vzz_1e21_V_per_m2": -1.85, "asymmetry": 0.0, "isotope": "43Ca", "quadrupole_coupling_size_MHz": 1.82, "highest_NQR_line_MHz": 0.39}, "Ga": {"Vzz_1e21_V_per_m2": 0.046, "asymmetry": 0.0, "isotope": "69Ga", "quadrupole_coupling_size_MHz": 0.189, "highest_NQR_line_MHz": 0.094}, "Sb": {"Vzz_1e21_V_per_m2": -34.3, "asymmetry": 0.0, "Vzz_axis": "along c", "isotope": "121Sb", "quadrupole_coupling_size_MHz": 451, "highest_NQR_line_MHz": 135}, "O1": {"Vzz_1e21_V_per_m2": 9.96, "asymmetry": 0.0, "isotope": "17O", "quadrupole_coupling_size_MHz": 6.17, "highest_NQR_line_MHz": 1.85}, "O2": {"Vzz_1e21_V_per_m2": -7.96, "asymmetry": 0.75, "isotope": "17O", "quadrupole_coupling_size_MHz": 4.93, "highest_NQR_line_MHz": 1.36}}}, "structure": {"cell": {"a": 5.334, "c": 23.166}, "sites": [["Ca", "3a", 0, 0, 0], ["Ga", "6c", 0, 0, 0.4221], ["Sb", "6c", 0, 0, 0.2237], ["O", "3b", 0, 0, 0.5], ["O", "18f", 0.0115, 0.6446, 0.9361]], "relaxed_in": "r²SCAN", "starting_structure": "a calculated one, made by putting other elements into a structure from the Materials Project or the Crystallography Open Database and relaxing it with the learned potential PET-OMat"}, "ground_state": {"method": "r²SCAN", "program": "dft", "energy_above_hull_meV_per_atom": 56, "magnetic_order": "none"}, "notes_on_the_results": {"notes": ["By Löwdin's projections, Sb's p orbital along the axis of Vzz holds 0.87 electrons, and the two across it 0.52 each on average. These counts move charge from anions to cations, so they compare only between sites with like neighbours, and to about 0.03 electron. In our tests such counts followed large changes of a gradient, but not always those of about 10%."]}, "run_times": {"this_property": ["r²SCAN single point with electric field gradients (12 atoms, 196 k-points): 13 s on 4 vCPUs (AMD EPYC).", "r²SCAN single point (12 atoms, 196 k-points): 16 s on 4 vCPUs (AMD EPYC).", "Together these used 1.9 vCPU-minutes."]}}